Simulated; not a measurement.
{"formula": "CoPuF6", "space_group": "R-3", "property": "band gap", "method": {"name": "HSE06, without phonons or spin–orbit coupling", "program": "dft", "known_error": "We have no test on such magnets, and in our tests on four magnetic dioxides of actinides HSE06 missed the measured gap by 0.3 eV on average."}, "notes": ["Spin–orbit coupling, which is left out, splits a partly filled f shell, and may change this gap markedly.", "Coordinates of k are in the reciprocal axes of the conventional cell.", "The remaining notes are on the crystal's structure and ground state.", "A partly filled 5f shell has several states in r²SCAN, and a calculation can end in one that is up to 0.1 eV per atom above the lowest, with another gap and another ranking of the magnetic orders.", "r²SCAN puts the filled 5f levels of plutonium too high and the empty ones too low, so the real gap may be much wider than r²SCAN's, as it was by 1.5 to 2 eV in our tests of three dioxides.", "r²SCAN+U can choose the wrong magnetic order, or give one to a crystal that really has none."], "caution": "The crystal's structure or ground state is in some doubt; see the notes after the results.", "structure": {"cell": {"a": 5.311, "c": 15.041}, "sites": [["Co", "3a", 0, 0, 0], ["Pu", "3b", 0, 0, 0.5], ["F", "18f", 0.0097, 0.3744, 0.7459]], "relaxed_in": "r²SCAN+U (U = 2.3 eV on Co)", "starting_structure": "a calculated one from the Alexandria database"}, "values": {"band_gap_eV": 2.48, "gap_type": "direct", "valence_top_at": "zone-boundary point k = (0, 0, 1.5)", "conduction_bottom_at": "zone-boundary point k = (0, 0, 1.5)", "least_direct_gap_eV": 2.48, "band_gap_with_spin_orbit_eV": null, "sizes_of_the_largest_moments_within_atomic_spheres_μB": {"Pu": 3.55, "Co": 2.67}}, "ground_state": {"method": "r²SCAN+U", "program": "dft", "energy_above_hull_meV_per_atom": 59, "band_gap_eV": 1.29, "band_gap_with_spin_orbit_eV": 1.47, "magnetic_order": "ferrimagnetic"}, "notes_on_the_results": {"notes": ["Both edges belong to the majority spin.", "HSE06 with spin–orbit coupling isn't set up here for magnets. The change that the coupling makes in r²SCAN+U would leave a gap of 2.66 eV, but what it does to this partly filled shell there needn't hold in HSE06.", "The remaining notes are on the crystal's structure and ground state.", "The ground state's moments on plutonium are the spins alone, without the orbital moments that spin–orbit coupling brings. The real moments on plutonium, and their order, may be quite different, or they may vanish."]}, "run_times": {"this_property": ["HSE06 single point with band energies, 2 runs (8 atoms, 4×4×4 k-mesh, bands at 1 k-point, spin-polarised): 70 to 78 s each on 16 vCPUs.", "PBEsol+U single point, 2 runs (8 atoms, 25 k-points, spin-polarised): 4 to 5 s each on 4 vCPUs (Intel Xeon).", "PBEsol+U search for the lowest filling of the orbitals (8 atoms, 25 k-points, spin-polarised, light settings): 28 s on 4 vCPUs (Intel Xeon).", "Together these used 42 vCPU-minutes."]}}